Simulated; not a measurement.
{"formula": "VFeIr6", "space_group": "P4/mmm", "property": "magnetic moments under pressure", "method": {"name": "r²SCAN, from cells of slightly less and more volume with the shape and atoms relaxed, at 0 K", "program": "dft", "known_error": "In our tests of r²SCAN on three strongly magnetic metals, the net moment's fall with pressure was within 12% of the measured one in two of them, but three times too small in YFe₂, and in 29 crystals whose d ln m/d ln V was 1 or more, another meta-GGA found no magnetic order in half, and typically differed by a factor of two in the rest."}, "notes": ["The values leave out spin–orbit coupling.", "The remaining notes are on the crystal's structure and ground state.", "r²SCAN puts the magnetic metals Cr, Fe and Co too low in energy beside many of their compounds, so one that has been made can seem unstable, most of all where that element is among its competing phases.", "r²SCAN can give a metal moments that are too large, or that the real one lacks, and can choose the wrong order."], "structure": {"cell": {"a": 3.806, "c": 7.628}, "sites": [["V", "1a", 0, 0, 0], ["Fe", "1b", 0, 0, 0.5], ["Ir", "1c", 0.5, 0.5, 0], ["Ir", "1d", 0.5, 0.5, 0.5], ["Ir", "4i", 0, 0.5, 0.2463]], "relaxed_in": "r²SCAN", "starting_structure": "a calculated one from the Alexandria database"}, "values": {"log_moment_slope_with_log_volume": 0.65, "hydrostatic_bulk_modulus_GPa": 324}, "ground_state": {"method": "r²SCAN", "program": "dft", "energy_above_hull_meV_per_atom": 10, "magnetic_order": "antiferromagnetic"}, "notes_on_the_results": {"notes": ["With 2% less and more volume (steps of 0.02 in ln V), and the shape and atoms relaxed, in the same magnetic order, the pressure changes by +6.80 and −6.17 GPa, which is a bulk modulus of 324 GPa. Each 1% of volume changes a by 0.33% and c by 0.34%.", "The integral of the spin density's size, which is 0.49 μB per atom, changes by −1.35% when squeezed and by +1.24% when stretched, so d ln m/d ln V is 0.65."]}, "run_times": {"this_property": ["r²SCAN relaxation in a fixed cell, 6 runs (16 atoms, 400 k-points, spin-polarised): from 50 s (2 steps) to 70 s (3 steps) on 16 vCPUs (AMD EPYC), summing to 5.9 min."]}}